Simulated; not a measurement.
{"formula": "WOF4", "space_group": "I4", "property": "refractive index and optical absorption", "method": {"name": "r²SCAN+rVV10 by independent particles, moved to HSE06's gap, without excitons, local fields, phonons or spin–orbit coupling", "program": "dft", "known_error": "In our tests on 54 crystals with direct gaps over 1.2 eV, it missed the refractive index measured below the gap by 3% on average, while Abbe numbers were about a quarter too high, and absorption near the edge was often only half the measured."}, "notes": ["Local fields would lower the index and the absorption most for light polarised perpendicular to its chains. If p, d or f levels of W form a band edge, spin–orbit coupling mixes them, which can brighten a weak or forbidden transition, though not one that parity forbids, and can shrink the spread between polarisations.", "The onsets share the error of HSE06's gap. In our tests on 35 oxides of early transition metals to which it gave over 4 eV, HSE06's gap was always wider than the measured one, mostly an edge of absorption, by 1.0 eV on average.", "Coordinates of k are in the reciprocal axes of the conventional cell.", "The remaining notes are on the crystal's structure and ground state.", "In a wide-gap oxide of Ti, V, Nb, Ta, Mo or W, the gap in r²SCAN+rVV10 is typically 0 to 15% below the measured edge of absorption, by our tests.", "With spin–orbit coupling a gap in r²SCAN+rVV10 is usually too narrow, so it needn't be nearer the real one than the gap without."], "caution": "Some of these results are doubtful; see the notes after them.", "structure": {"cell": {"a": 6.317, "c": 3.955}, "sites": [["W", "2a", 0, 0, 0], ["O", "2a", 0, 0, 0.4346], ["F", "8c", 0.0857, 0.2746, 0.9186]], "relaxed_in": "r²SCAN+rVV10", "starting_structure": "a calculated one from the Materials Project"}, "values": {"refractive_index_at_long_wavelengths": 1.74, "electronic_permittivity": 3.01, "refractive_index_at_589_nm": 1.76, "refractive_index_at_589_nm_by_polarisation": {"across c": 1.71, "along c": 1.86}, "birefringence_at_long_wavelengths": 0.139, "birefringence_at_589_nm": 0.15, "abbe_number": 42, "onset_of_direct_absorption_at_1_per_μm_eV": 6.48, "onset_above_band_gap_eV": 0.18, "onset_of_direct_absorption_at_10_per_μm_eV": 7.09, "direct_absorption_at_589_nm_per_μm": 0, "efficiency_of_an_ideal_solar_cell_0.5_μm_thick_by_direct_absorption_percent": 0.0}, "ground_state": {"method": "r²SCAN+rVV10", "program": "dft", "energy_above_hull_meV_per_atom": 0, "magnetic_order": "none"}, "notes_on_the_results": {"notes": ["Every transition is moved up by 1.32 eV, which makes the least direct gap 6.44 eV, as in HSE06. The band gap in HSE06 is 6.31 eV, and without phonons nothing is absorbed between the two.", "The transition across r²SCAN+rVV10's least direct gap, at a point near k = (0.01, 0, 0.59), is weak: its Kane energy 2|p|²/m is 0.03 eV, as a mean over polarisations (0.04 across c and 0.00 along c). That is summed over the 2 transitions within about 0.03 eV of the lowest. The first transition at that point whose mean Kane energy is 1 eV or more lies 1.23 eV higher.", "Some polarisation reaches 1 per μm at 6.47 eV, and at 6.70 eV all of them do, a spread of 0.23 eV. By axis, it is first reached at 6.47 eV across c and 6.70 eV along c.", "Up to 13 eV, the mean ε₂, smoothed, has peaks of 9.9 at 7.6 eV and 2.9 at 10.1 eV.", "Spin–orbit coupling, which is left out, narrows the least direct gap by 0.07 eV, and may move the onsets by as much."]}, "run_times": {"this_property": ["HSE06 single point with band energies (6 atoms, 81 k-points, bands at 8 k-points): 12 s on 16 vCPUs (AMD EPYC).", "r²SCAN+rVV10 single point with independent-particle optics, 2 runs (6 atoms, 256 k-points): 14 s (1 k-point for the optics, 17 empty bands) and 72 s (24 empty bands) on 4 vCPUs (AMD EPYC).", "Together these used 8.9 vCPU-minutes."]}}